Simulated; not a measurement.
{"formula": "ScAgGa", "space_group": "Imm2", "property": "optical response and colour of a metal", "method": {"name": "r²SCAN", "program": "dft", "known_error": "In our tests on 21 metals, its reflectance near 633 nm missed the measured one by 4 percentage points in the median, but by 19 to 28 in copper, TiN and AuAl₂, and in an earlier test by 38 in VN."}, "notes": ["The spectrum is that of independent particles, without local fields or spin–orbit coupling. The free electrons' damping isn't calculated, but taken as 0.1 eV. The transitions between bands are smeared by 0.1 eV, and their lifetimes, which would smooth peaks and dips, are left out.", "A reflectance is a flat surface's at normal incidence, and the colour is that of its mirror reflection in daylight. They and ε are means over polarisations. The film is free-standing and has that mean ε, and the sunlight is AM1.5G. The sphere is far smaller than the wavelength, and a value for a range is a mean over photon energy. The dip is the lowest clear local minimum from 390 to 750 nm, and its place is only rough.", "r²SCAN puts the filled d bands of Ag too high, so any transitions from them begin too low, in a true metal by some tenths of an eV.", "The lowest plasmon is taken as the first energy at which ε₁ rises through zero with an ε₂ under 2, or under 5 if that zero is sharp. The strongest peak of energy loss can lie far higher. Over 8 eV ε₁ often grazes zero, so the plasmon can be many eV wide, and another zero could have counted. Its energy hasn't been tested against measurement."], "structure": {"cell": {"a": 4.445, "b": 6.496, "c": 7.685}, "sites": [["Sc", "2a", 0, 0, 0], ["Sc", "2b", 0, 0.5, 0.021], ["Ag", "4d", 0, 0.2415, 0.3448], ["Ga", "4d", 0, 0.287, 0.6777]], "relaxed_in": "r²SCAN", "starting_structure": "a guess, made by putting other elements into another crystal's structure, and relaxing or resizing it with learned potentials"}, "values": {"unscreened_plasma_energy_of_free_electrons_eV": 3.57, "least_unscreened_plasma_energy_over_polarisations_eV": 3.3, "polarisation_of_plasmon_and_onset": "along b", "lowest_plasmon_eV": 12.7, "interband_onset_eV": null, "reflectance_percent": {"450 nm": 41, "550 nm": 49, "633 nm": 57, "650 nm": 57}, "permittivity_at_633_nm": {"ε1": -4.6, "ε2": 16}, "dip_in_reflectance": {"wavelength_nm": 420, "reflectance_percent": 40}, "interband_ε2": {"0.5 eV": 16, "0.75 eV": 34, "1 eV": 34, "1.25 eV": 38, "1.5 eV": 28, "2 eV": 15, "3 eV": 11, "5 eV": 7.5}, "plasmonic_quality_−ε1/ε2_at_633_nm": 0.28, "colour_CIELAB": {"L*": 76, "a*": 4, "b*": 10, "C*": 10}, "sunlight_absorbed_by_an_opaque_piece_percent": 44, "daylight_through_a_10_nm_film_percent": 34, "width_of_hyperbolic_range_eV": 0.03, "absorption_of_a_small_sphere_in_water_um2_per_um3": {"400 to 700 nm": 19, "700 to 1350 nm": 4.6}, "mean_interband_ε2_from_800_to_2500_nm": 32}, "ground_state": {"method": "r²SCAN", "program": "dft", "energy_above_hull_meV_per_atom": 0, "magnetic_order": "none"}, "notes_on_the_results": {"notes": ["The free electrons' plasma energy is 3.57 eV (3.7 along a, 3.7 along b and 3.3 along c). The plasmon is given for light polarised along b, where the crystal conducts best. That polarisation's ε₁ first rises through zero at 0.50 eV, but with an ε₂ of 18 that is too damped to count as a plasmon. The lowest zero that is sharp, or has little loss, is the plasmon at 12.70 eV.", "Up to 8 eV, the mean ε₂ of the transitions between bands has a local peak of 43 at 0.9 eV. For light polarised along b, the ε₂ of the transitions between bands is already over 1 at 0.3 eV, the lowest energy that is looked at, so no onset is given. A clear window, in which it stays under 1 just above the plasmon, is looked for only where the plasmon lies under 5 eV.", "At 633 nm, by axis, ε is −1.3 + 15i along a, −8.8 + 16i along b and −3.5 + 17i along c. Depending on the polarisation, it reflects 51% along a, 63% along b and 56% along c, a contrast of 12 points.", "The absorption of a small sphere of it in water has no strong, clear peak between 0.5 and 5 eV, but rises to 67 μm² per μm³ by 5 eV. The sphere's plasmon needs ε₁ near −3.5 and a small ε₂.", "From 3.72 eV to 4.53 eV, ε₁ is negative for one polarisation and positive for another, and that is the widest of several such stretches. But to count as hyperbolic it has to be larger in size than ε₂ in both, and no such range is 0.05 eV wide. Within that stretch it comes nearest at 4.28 eV, where ε is −1.1 + 11i along a, 1.4 + 10i along b and −1.4 + 11i along c."]}, "run_times": {"this_property": ["r²SCAN single point with independent-particle optics (6 atoms, 576 k-points, 288-point k-mesh for the optics, 87 bands, k·p interpolation between the k-points): 66 s on 4 vCPUs (AMD EPYC)."]}}